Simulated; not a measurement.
{"formula": "CaLa3Rh2Si6", "space_group": "P6/mmm", "property": "orbital make-up of the electronic states", "method": {"name": "r²SCAN, with Löwdin's projections of the states", "program": "our DFT code", "known_error": "In our tests on 61 crystals, our DFT code and VASP agreed within 0.05 eV on a centre and 1 point on a share nine times in ten, but another choice of orbitals often changes a share by 10 to 60% of itself, and typically moves a centre by 0.1 eV, or by 0.3 for an early metal's d and 0.7 for a metal's p."}, "notes": ["Our DFT code projects the states on free atoms' orbitals, made orthogonal by Löwdin's method, and our own script averages over energy, so counts and shares are approximate.", "A shell's centre is the mean energy of the middle 80% of its filled states, over all its element's atoms, and its marks are the means around their 10% and 90% points. Its count includes its share of the bonds, so a formally empty shell has one too.", "Energies are from the Fermi level, and states are counted down to −12 eV, or −17 for La 5d and Si 3p. A shell may have gaps between its marks, so its centre is a mean and needn't be a level. Weight in a distant band can pull a mark far out, and the centre too.", "Densities of states are of both spins, and are converged to about 5%, except beside narrow peaks and in dips. Those at the Fermi level are averaged over about 0.1 eV, so beside a steep edge they take in its tail.", "The rest of the states lies in shells that aren't named, such as most elements' outer s, or in no orbital, as between the atoms. Most metals' empty p shells aren't projected on, so their neighbours' counts and shares take in part of that weight.", "The empty d shell of Ca is projected on for the shares, and not for the counts.", "The d shells of Ca and La are wide enough to take in part of the neighbours' states, so their weight in the filled states and at the Fermi level can be too high.", "The f shell of La is empty in the free atom, so its count is mixed in from other states, and its weight in the filled states and at the Fermi level depends much on the projection."], "values": {"filled_shells": {"La 5d": {"electrons_per_atom": 2.1, "centre_eV": -2.52, "lower_mark_eV": -7.2, "upper_mark_eV": -0.4}, "La 4f": {"electrons_per_atom": 0.2, "centre_eV": -1.71, "lower_mark_eV": -4.6, "upper_mark_eV": -0.3}, "Rh 4d": {"electrons_per_atom": 8.4, "centre_eV": -2.51, "lower_mark_eV": -4.1, "upper_mark_eV": -1.0}, "Si 3p": {"electrons_per_atom": 3.0, "centre_eV": -3.03, "lower_mark_eV": -7.1, "upper_mark_eV": -0.7}}, "states_at_the_fermi_level_per_eV_per_atom": 0.33, "mean_states_per_eV_per_atom_in_ranges_from_the_fermi_level": {"−1.5 to 0 eV": 0.64, "−0.3 to 0 eV": 0.43, "0 to 0.3 eV": 0.35, "0 to 1.5 eV": 0.37}, "shares_at_the_fermi_level_percent": {"Si 3p": 34, "La 5d": 29, "Rh 4d": 19, "Ca 3d": 6, "La 4f": 4, "the rest": 8}, "states_at_the_fermi_level_per_eV_per_atom_of_its_element": {"Ca 3d": 0.23, "La 5d": 0.39, "La 4f": 0.051, "Rh 4d": 0.39, "Si 3p": 0.22}}, "structure": {"cell": {"a": 8.271, "c": 4.341}, "sites": [["Ca", "1a", 0, 0, 0], ["La", "3f", 0.5, 0, 0], ["Rh", "2d", "1/3", "2/3", 0.5], ["Si", "6m", 0.1662, 0.3324, 0.5]], "relaxed_in": "r²SCAN", "starting_structure": "a calculated one, made by putting other elements into a structure from the Materials Project or the Crystallography Open Database and relaxing it with the learned potential PET-OMat"}, "ground_state": {"method": "r²SCAN", "program": "our DFT code", "energy_above_hull_meV_per_atom": 28, "magnetic_order": "none"}, "notes_on_the_results": {"notes": ["Within 1.5 eV of the Fermi level the density of states, per eV and atom and averaged over about 0.1 eV, is highest (0.99) at −1.35 eV. It stays above half of that from −2.28 to −0.23 eV, which reaches beyond those 1.5 eV. Within 1.5 eV of the Fermi level it is lowest (0.32) at +1.05 eV."]}, "run_times": {"this_property": ["Our DFT code, r²SCAN single point with density of states, 2 runs (12 atoms, 200 k-points, 1,215-point k-mesh for the density of states): 15 to 17 s each on 16 vCPUs (AMD EPYC).", "Of these, the runs added for the analysis of the shells (methods run: r²SCAN) used 4.5 vCPU-minutes.", "Of these, the runs added for the analysis of the Fermi level (methods run: r²SCAN) used 4.0 vCPU-minutes.", "A calculation may also rest on runs that weren't added for it."]}}